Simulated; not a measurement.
{"formula": "Li2Ca2Ta3O10", "space_group": "I4/mmm", "property": "optical response and colour of a metal", "method": {"name": "r²SCAN", "program": "dft", "known_error": "In our tests on 21 metals, its reflectance near 633 nm missed the measured one by 4 percentage points in the median, but by 19 to 28 in copper, TiN and AuAl₂, and in an earlier test by 38 in VN."}, "notes": ["The spectrum is that of independent particles, without local fields or spin–orbit coupling. The free electrons' damping isn't calculated, but taken as 0.1 eV. The transitions between bands are smeared by 0.1 eV, and their lifetimes, which would smooth peaks and dips, are left out.", "A reflectance is a flat surface's at normal incidence, and the colour is that of its mirror reflection in daylight. They and ε are means over polarisations. The film is free-standing and has that mean ε, and the sunlight is AM1.5G. The sphere is far smaller than the wavelength, and a value for a range is a mean over photon energy. The dip is the lowest clear local minimum from 390 to 750 nm, and its place is only rough.", "The lowest plasmon is taken as the first energy at which ε₁ rises through zero with an ε₂ under 2, or under 5 if that zero is sharp. The strongest peak of energy loss can lie far higher."], "structure": {"cell": {"a": 3.951, "c": 26.145}, "sites": [["Li", "4d", 0, 0.5, 0.25], ["Ca", "4e", 0, 0, 0.4152], ["Ta", "2a", 0, 0, 0], ["Ta", "4e", 0, 0, 0.1555], ["O", "4c", 0, 0.5, 0], ["O", "4e", 0, 0, 0.075], ["O", "4e", 0, 0, 0.2272], ["O", "8g", 0, 0.5, 0.1447]], "relaxed_in": "r²SCAN", "starting_structure": "a calculated one from the Materials Project"}, "values": {"unscreened_plasma_energy_of_free_electrons_eV": 2.54, "least_unscreened_plasma_energy_over_polarisations_eV": 0.18, "polarisation_of_plasmon_and_onset": "across c", "lowest_plasmon_eV": 1.7, "interband_onset_eV": null, "width_of_clear_window_above_plasmon_eV": 3.17, "reflectance_percent": {"450 nm": 8, "550 nm": 7, "633 nm": 4, "650 nm": 4}, "permittivity_at_633_nm": {"ε1": 2.1, "ε2": 0.16}, "dip_in_reflectance": {"wavelength_nm": 640, "reflectance_percent": 4}, "interband_ε2": {"0.5 eV": 9.3, "0.75 eV": 1.6, "1 eV": 1.1, "1.25 eV": 0.57, "1.5 eV": 0.2, "2 eV": 0.07, "3 eV": 0.1, "5 eV": 1.8}, "colour_CIELAB": {"L*": 30, "a*": -4, "b*": -8, "C*": 9}, "sunlight_absorbed_by_an_opaque_piece_percent": 70, "daylight_through_a_10_nm_film_percent": 97, "width_of_hyperbolic_range_eV": 1.08, "absorption_of_a_small_sphere_in_water_um2_per_um3": {"400 to 700 nm": 1.6, "700 to 1350 nm": 25}, "mean_interband_ε2_from_800_to_2500_nm": 1.6}, "ground_state": {"method": "r²SCAN", "program": "dft", "energy_above_hull_meV_per_atom": 58, "magnetic_order": "none"}, "notes_on_the_results": {"notes": ["The free electrons' plasma energy is 2.54 eV (3.1 across c and 0.2 along c). The plasmon is given for light polarised across c, where the crystal conducts best. With the transitions between bands, the lowest plasmon lies at 1.70 eV, where that polarisation's ε₁ rises through zero and ε₂, with the free electrons' part, is 0.44. By axis, the lowest plasmons are: 1.70 eV across c and none under 8 eV along c.", "Up to 8 eV, the mean ε₂ of the transitions between bands has local peaks of 0.29 at 2.5 eV and 6.5 at 6.8 eV. For light polarised across c, the ε₂ of the transitions between bands is already over 1 at 0.3 eV, the lowest energy that is looked at, so no onset is given. But it falls under 1 higher up. Counting only energies below 5 eV, it stays there longest from 0.89 eV, and that stretch ends at 4.88 eV. It stays under 1 from the plasmon up to 4.88 eV, which is a clear window of 3.17 eV.", "At 633 nm, by axis, ε is 1.1 + 0.23i across c and 4.3 + 0.03i along c. Depending on the polarisation, it reflects 0% across c and 12% along c, a contrast of 12 points.", "Between 0.5 and 5 eV, a small sphere of it in water absorbs with its most prominent peak at 1.27 eV, where its cross-section for each volume is 112 μm² per μm³ and ε is −3.4 + 0.80i for the polarisation that absorbs most. The sphere's plasmon needs ε₁ near −3.5 and a small ε₂.", "From 0.51 eV to 1.59 eV the crystal is hyperbolic: ε₁ is negative for one polarisation and positive for another, and in both larger in size than ε₂. The loss matters least at 0.91 eV, where ε is −11 + 2.2i across c and 5.1 + 1.0i along c. Its lower end is set by the positive ε₁, and just beyond it ε is 2.5 + 2.6i along c. Its upper end is set by the negative ε₁, and just beyond it ε is −0.50 + 0.51i across c.", "The remaining notes are on the crystal's structure and ground state.", "Spin–orbit coupling takes the ground state's density of states at the Fermi level from 0.15 to 0.12 per eV per atom."]}, "run_times": {"this_property": ["r²SCAN single point with independent-particle optics (17 atoms, 288 k-points, 91 empty bands): 34 min on 4 vCPUs (AMD EPYC)."]}}